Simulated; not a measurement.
{"formula": "WSe2", "space_group": "R3m", "property": "effective masses", "method": {"name": "r²SCAN+rVV10 without spin–orbit coupling or phonons, as the bare bands' conductivity masses, averaged over each edge's carriers at 300 K", "program": "The DFT code and BoltzTraP2 26.3.1", "known_error": "In our tests against HSE06 with spin–orbit coupling, r²SCAN's mean masses were 8% off for the electrons of 12 semiconductors and 13% off for the holes of nine, which were mostly too light."}, "notes": ["A carrier's mass is the harmonic mean over directions.", "The distance to the next band is the least at one k-point, among the states within 0.1 eV of the edge.", "Spin–orbit coupling on its heavy atoms can change the masses markedly.", "Coordinates of k are in the reciprocal axes of the conventional cell.", "The remaining notes are on the crystal's structure and ground state.", "The gap in r²SCAN+rVV10 is typically 20 to 30% too narrow, by our tests.", "With spin–orbit coupling a gap in r²SCAN+rVV10 is usually too narrow, so it needn't be nearer the real one than the gap without."], "values": {"electron_mass_mₑ": 0.56, "electron_masses_by_direction_mₑ": {"in the ab plane": 0.6, "along c": 0.48}, "electron_density_of_states_mass_mₑ": 1.8, "effective_density_of_conduction_states_at_300_K_per_cm3": 6.1e+19, "conduction_bottom_at": "near k = (0.18, 0.18, 0)", "distance_to_the_next_conduction_band_eV": 0.96, "hole_mass_mₑ": 0.84, "hole_masses_by_direction_mₑ": {"in the ab plane": 0.8, "along c": 0.94}, "hole_density_of_states_mass_mₑ": 0.84, "effective_density_of_valence_states_at_300_K_per_cm3": 1.9e+19, "valence_top_at": "zone-boundary point k = (0, 0, 1.5)", "distance_to_the_next_valence_band_eV": 1.59}, "measured": ["Measured on WSe2 (1H monolayer, P63/mmc): hole mass 0.4 m_e (monolayer, doped, scanning SET compressibility).", "Measured on WSe2 (monolayer, P63/mmc): hole mass 0.45 m_e (monolayer, temperature dependence of Shubnikov-de Haas oscillation amplitude).", "Measured on WSe2 (2H (Bernal-stacked) bilayer, P63/mmc): hole mass 0.38 m_e (few layers, 2 layers, scanning SET compressibility).", "Measured on WSe2 (1H monolayer, P63/mmc): hole mass 0.42 m_e (monolayer, doped, scanning SET compressibility)."], "structure": {"cell": {"a": 3.302, "c": 19.743}, "sites": [["W", "3a", 0, 0, 0], ["Se", "3a", 0, 0, 0.2491], ["Se", "3a", 0, 0, 0.4177]], "relaxed_in": "r²SCAN+rVV10", "starting_structure": "a calculated one from the Alexandria database"}, "ground_state": {"method": "r²SCAN+rVV10", "program": "dft", "energy_above_hull_meV_per_atom": 0, "magnetic_order": "none"}, "run_times": {"this_property": ["r²SCAN+rVV10 single point with band energies, 5 runs (3 atoms, 196 k-points): from 6 s (bands at 111 k-points) to 11 s (bands at 320 k-points) on 4 vCPUs (AMD EPYC), summing to 49 s.", "BoltzTraP2, band interpolation and Boltzmann transport (3 atoms, 2 bands, 626 irreducible k-points): 18 s on 4 vCPUs (AMD EPYC).", "Together these used 4.5 vCPU-minutes."]}}